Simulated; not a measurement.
{"formula": "KVO3", "space_group": "Pbcm", "property": "the electronic and static permittivities, Born charges and optical vibrations at Γ", "method": {"name": "the dielectric response, starting from the crystal as relaxed in BLYP", "program": "our DFT code", "run_in": "BLYP", "as_run": ["Our DFT code calculated the response to a field and the vibrations at Γ by perturbation theory in BLYP, for the relaxed crystal."], "by_quantity": ["birefringence: BLYP, of the electrons alone, at long wavelengths; in size", "refractive index: BLYP, of the electrons alone, at long wavelengths"], "in_general": "Perturbation theory gives the electronic permittivity and, except in most magnets, the Born charges. Where it can't take the ground state's functional, another stands in. Harmonic vibrations give the ions' part. Against measurements, r²SCAN's electronic permittivity was typically 5% off (HSE06's 2%), at worst 31% high or 66% low, and the top frequency 3%. Across 120 crystals, r²SCAN's static permittivity was typically 4% off below 20, and 21% above. Our DFT code gives the electrons' response and force constants. A repeat uses VASP. Our own scripts take slopes where runs give only forces or Berry phases, impose symmetry and sum rules, find the modes, and apply Gonze and Lee's formulas."}, "notes": ["Our DFT code calculated the response to a field and the vibrations at Γ by perturbation theory in BLYP, for the relaxed crystal."], "caution": "Some of these results are doubtful; see the notes after them.", "values": {"electronic_permittivity": 3.08, "static_permittivity": null, "refractive_index": 1.756, "birefringence": 0.167, "lowest_optical_vibration_at_Γ_in_cm⁻¹": -23, "highest_vibration_at_Γ_without_the_longitudinal_shift_in_cm⁻¹": 950, "highest_vibration_at_Γ_with_the_longitudinal_shift_in_cm⁻¹": 969}, "structure": {"cell": {"a": 5.474, "b": 11.07, "c": 5.796}, "sites": [["K", "4d", 0.05, 0.1062, 0.25], ["V", "4d", 0.4912, 0.8374, 0.25], ["O", "4c", 0.4068, 0.25, 0], ["O", "4d", 0.1884, 0.8551, 0.25], ["O", "4d", 0.3687, 0.4696, 0.25]], "relaxed_in": "BLYP", "starting_structure": "a measured one from the Crystallography Open Database"}, "notes_on_the_results": {"notes": ["Electronic permittivity ε∞, with the ions held: 2.80 along a, 3.05 along b and 3.39 along c, with a mean of 3.08. Well below the gap and above the vibrations, the mean gives a refractive index of 1.756, and the birefringence is 0.167.", "Born charges in e, as means over directions: K +1.28 (principal values +1.10, +1.26 and +1.47), V +3.57 (principal values +2.74, +3.35 and +4.61), O1 −2.16 (principal values −4.93, −0.80 and −0.74), O2 −1.29 (principal values −2.33, −0.85 and −0.70), O3 −1.39 (principal values −2.65, −0.87 and −0.65).", "The static permittivity is too unsure to count as a result. A polar vibration, at 23i cm⁻¹, is too near zero to tell whether the crystal would distort, since for such a vibration a real frequency under 26 cm⁻¹ can't be told from an imaginary one. From the electrons and the real vibrations alone, the static permittivity would be 8.31 along a, 7.27 along b and 6.27 along c, with a mean of 7.28.", "Optical vibrations at Γ, without the longitudinal shift, run from 23i to 950 cm⁻¹, and number 57. The lowest one's kinetic energy is 58% K and 35% O, and the highest one's 76% O and 24% V. With the field that a long polar wave brings, the highest frequency in any direction is 969 cm⁻¹, and that vibration's kinetic energy is 69% O and 31% V.", "By site, the lowest vibration's kinetic energy is 58% K and 23% O3."], "on_the_method": {"caveats": ["The static permittivity is too unsure to count as a result. A polar vibration, at 23i cm⁻¹, is too near zero to tell whether the crystal would distort, since for such a vibration a real frequency under 26 cm⁻¹ can't be told from an imaginary one."]}}, "run_times": {"this_calculation": ["Our DFT code, BLYP DFPT Γ-point phonons, permittivity and Born charges with their ground state (20 atoms, 48 k-points, further k-points of its own for the field's response): 94 s on 16 vCPUs (Intel Xeon)."]}}